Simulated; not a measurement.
{"formula": "NaTlWS4", "space_group": "P2_1/m", "property": "band gap", "method": {"name": "HSE06, without phonons or spin–orbit coupling, but for the values that name the coupling", "program": "dft", "known_error": "In our tests on 150 semiconductors to which it gave 1 to 4 eV, HSE06 missed the measured gap by 0.3 eV on average, and was up to about 1 eV too narrow in ionic ones."}, "notes": ["HSE06's band edges were sought on its k-mesh, at points where the ground state's bands lie at or near their edges, and where its own levels pointed to a narrower gap. So a place that symmetry doesn't fix is usually taken from those bands, and is only rough.", "The change that spin–orbit coupling makes to the gap is from HSE06 made self-consistent with it.", "Coordinates of k are in the reciprocal axes of the conventional cell."], "values": {"band_gap_eV": 2.61, "gap_type": "indirect", "valence_top_at": "near k = (0.37, 0, −0.3)", "conduction_bottom_at": "Γ", "least_direct_gap_eV": 2.67, "least_direct_gap_at": "Γ", "band_gap_with_spin_orbit_eV": 2.6, "least_direct_gap_with_spin_orbit_eV": 2.66}, "structure": {"cell": {"a": 6.64, "b": 6.821, "c": 8.571, "beta": 107.85}, "sites": [["Na", "2e", 0.2326, 0.25, 0.0481], ["Tl", "2e", 0.2643, 0.25, 0.567], ["W", "2e", 0.7889, 0.25, 0.185], ["S", "2e", 0.59, 0.25, 0.3481], ["S", "2e", 0.6018, 0.25, 0.927], ["S", "4f", -0.0002, 0.006, 0.7606]], "relaxed_in": "r²SCAN+rVV10", "starting_structure": "a calculated one from the Alexandria database"}, "ground_state": {"method": "r²SCAN+rVV10", "program": "dft", "energy_above_hull_meV_per_atom": 25, "band_gap_eV": 2.04, "band_gap_with_spin_orbit_eV": 2.03, "magnetic_order": "none"}, "run_times": {"this_property": ["HSE06 single point with band energies, 2 runs (14 atoms): 14 s (12 k-points, bands at 1 k-point) and 28 s (24 k-points, bands at 7 k-points) on 16 vCPUs (Intel Xeon).", "HSE06+SOC single point with band energies (14 atoms, 12 k-points, bands at 1 k-point): 84 s on 16 vCPUs (Intel Xeon).", "Together these used 34 vCPU-minutes."]}}